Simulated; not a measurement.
{"formula": "ZnCr2O4", "space_group": "Fd-3m", "property": "relaxed structure and ground state", "method": {"name": "PBE+D3", "program": "dft", "in_general": "The crystal is relaxed with density functional theory in a plane-wave PAW code, using PBE+D3, with spin. That is PBE, a GGA functional, with the D3(BJ) correction for dispersion forces. DFT starts from a learned potential's guess (PET-MAD or PET-OMat) where that lies near the starting structure, and from the starting structure too where the guess goes far. A few collinear magnetic orders are tried wherever a moment survives, and the relaxation keeps the starting symmetry unless such an order lowers it. All this is at 0 K, for perfectly ordered crystals, without zero-point energy, spin–orbit coupling or a Hubbard U."}, "structure": {"origin_choice": 2, "cell": {"a": 8.33}, "sites": [["Zn", "8a", 0.125, 0.125, 0.125], ["Cr", "16d", 0.5, 0.5, 0.5], ["O", "32e", 0.2612, 0.2612, 0.2612]], "relaxed_in": "PBE+D3", "starting_structure": "a measured one from the Crystallography Open Database", "before_relaxation": {"space_group": "Fd-3m", "origin_choice": 2, "cell": {"a": 8.329}, "sites": [["Zn", "8a", 0.125, 0.125, 0.125], ["Cr", "16d", 0.5, 0.5, 0.5], ["O", "32e", 0.2666, 0.2666, 0.2666]]}}, "values": {"volume_Å3_per_atom": 10.32, "density_g_per_cm3": 5.36, "formation_energy_eV_per_atom": -1.879, "band_gap_eV": 1.66, "least_direct_gap_eV": 1.66, "magnetic_order": "antiferromagnetic", "net_spin_moment_μB_per_formula_unit": 0.0, "largest_atomic_spin_moment_μB": 2.32}, "measured": ["Measured at 298 K: a = 8.329 Å (Levy, American Mineralogist, 2005; COD 9003703). The relaxed volume is the same. In the measured cell, the relaxed fractional coordinates put every atom within 0.08 Å of its measured place."], "notes_on_the_results": {"notes": ["Relaxed ZnCr₂O₄: space group Fd-3m, 14 atoms in the primitive cell, 10.32 Å³ per atom, 5.36 g/cm³", "Neighbours: Zn has 4 O at 1.97 Å [ZnO₄ tetrahedron]. Cr has 6 O at 1.99 Å [CrO₆ octahedron, angles 85 to 95°]. O has 1 Zn at 1.97 Å and 3 Cr at 1.99 Å. The shortest Cr–Cr distance is 2.94 Å, Zn–Cr 3.45 Å and Zn–Zn 3.61 Å.", "Formation energy: −1.879 eV per atom, from hcp Zn (space group P6_3/mmc), antiferromagnetic bcc Cr (space group Im-3m) and O₂ molecules.", "Magnetism: antiferromagnetic, with no net moment. Spins are opposed in 2/3 of the Cr–Cr pairs at 2.94 Å. The spins form (210) layers 0.9 Å apart, two up and two down. The moments within atomic spheres, whose radii are about 0.4 of each atom's shortest bond and so grow with it, are Cr ±2.32 μB.", "This is the lowest state found from six collinear starts. On the structure relaxed from parallel spins, rougher runs with fewer k-points give the states these energies in meV per Cr, by the share of Cr–Cr pairs that are opposed: this order (2/3 at 2.96 Å and 1/3 at 5.12 Å), −63; 2/3 at 2.96 Å and 2/3 at 5.12 Å, −59; half at 2.96 Å and half at 5.12 Å, −45; 1/3 at 2.96 Å and 2/3 at 5.12 Å, −34; parallel, 0. With each relaxed and with the full k-points, this state lies 72 meV per Cr below parallel spins. The list leaves out the state without moments, which lies at +1288.", "This order strains the crystal by up to 0.5% and shifts atoms by up to 0.02 Å, which is averaged out in the structure above.", "Band gap (PBE+D3): 1.66 eV, direct. That is in the zone of the magnetic cell, which is twice as large as the crystal's primitive cell and folds its bands."]}, "run_times": {"this_calculation": ["PBE+D3 single point, 10 runs: from 4 s (14 atoms, 4×4×4 k-mesh, light settings) to 1.8 min (28 atoms, 150 k-points, spin-polarised) on 4 vCPUs (Intel Xeon), summing to 3.5 min.", "PBE+D3 relaxation (14 atoms, 4×4×4 k-mesh, spin-polarised, 4 steps): 22 s on 4 vCPUs (Intel Xeon).", "PBE+D3 relaxation, 2 runs (28 atoms, 36 k-points, spin-polarised): 51 s (5 steps) and 2.6 min (6 steps) on 16 vCPUs (Intel Xeon).", "PBE+D3 single point with band energies, 3 runs (28 atoms, 150 k-points, spin-polarised): from 40 s (bands at 19 k-points) to 2.4 min (bands at 65 k-points) on 16 vCPUs (Intel Xeon), summing to 3.8 min.", "s-dftd3, D3 dispersion energies at several volumes (14 atoms): 1 s on 4 vCPUs (AMD EPYC).", "Together these used 2.2 vCPU-hours."]}}